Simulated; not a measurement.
{"formula": "LiAgNpBr6", "space_group": "P-31c", "property": "relaxed structure and formation energy", "method": {"name": "r²SCAN+U (U = 1 eV on Np)", "program": "dft", "known_error": "On 18 oxides and halides of Np and Pu in our tests, each left out of the fit of its elements' energies, it missed measured formation enthalpies by 0.04 eV per atom on average, but, partly against estimated enthalpies, it put some halides 0.05 to 0.27 too low."}, "notes": ["A learned potential took the relaxation's first steps, and DFT finished it. No distortion of lower symmetry was looked for, except any that an order of spins or orbitals brings, so the crystal may be unstable against one.", "The values with spin–orbit coupling rest on a further run, with no atom moved and the spins started along c. All the others leave it out.", "The hull is built from a list of measured and predicted phases of these elements, in the same method. Most of those were relaxed by a learned potential and then loosely by DFT, which in a few left the potential's cell as it was.", "The energies of the metals with a U, and of O₂, F₂ and Cl₂, each have a shift that is fitted to measured formation enthalpies.", "In our tests on halides, partly against estimated enthalpies, the method favoured trivalent Np too much, by up to 0.25 eV per atom, which bears on the energy above the hull.", "The formation energy is relative to bcc Li, fcc Ag, Np's fitted energy and solid Br₂.", "Our list of phases has no other structure of this formula, so none was compared.", "The moments on neptunium are the spins alone, without the orbital moment, which opposes the spin and is usually as large or larger. The real moments on neptunium, and their order, may be quite different, or they may vanish.", "Neptunium has no stable isotope, so this crystal is radioactive.", "The formation energy isn't corrected for spin–orbit coupling.", "In our tests on NpO₂ and PuO₂, the gap in r²SCAN+U was 0.9 to 1.4 eV too narrow (against the measured gaps in McCleskey et al., J. Appl. Phys. 113, 013515, 2013).", "r²SCAN+U can choose the wrong magnetic order, or give one to a crystal that really has none."], "caution": "Some of these results are doubtful; see the notes after them.", "structure": {"cell": {"a": 6.928, "c": 12.805}, "sites": [["Li", "2c", "1/3", "2/3", 0.25], ["Ag", "2b", 0, 0, 0], ["Np", "2d", "2/3", "1/3", 0.25], ["Br", "12i", 0.0022, 0.3454, 0.1268]], "relaxed_in": "r²SCAN+U (U = 1 eV on Np)", "before_relaxation": {"source": "a calculated one from the Alexandria database", "space_group": "P-31c", "cell": {"a": 6.975, "c": 12.946}, "sites": [["Li", "2c", "1/3", "2/3", 0.25], ["Ag", "2b", 0, 0, 0], ["Np", "2d", "2/3", "1/3", 0.25], ["Br", "12i", 0.0005, 0.3448, 0.128]]}}, "values": {"formation_energy_eV_per_atom": -1.393, "energy_above_hull_meV_per_atom": 7, "band_gap_eV": 1.56, "gap_is_direct": false, "least_direct_gap_eV": 1.63, "density_g_per_cm3": 5.19, "volume_Å3_per_atom": 29.57, "magnetic_order": "ferromagnetic", "kind_of_order_is_decided_in_this_method": false, "net_moment_μB_per_formula_unit": 3.0, "band_gap_with_spin_orbit_eV": 1.55, "dimensions_of_bonding": 3, "is_polar": false, "nearest_neighbours_Å": {"Li–Br": 2.76, "Np–Br": 2.78, "Ag–Br": 2.89}, "neighbours": {"Li": "6 Br at 2.76 Å [LiBr₆ octahedron]", "Ag": "6 Br at 2.89 Å [AgBr₆ octahedron]", "Np": "6 Br at 2.78 Å [NpBr₆ octahedron]", "Br": "1 Li at 2.76 Å, 1 Np at 2.78 Å and 1 Ag at 2.89 Å"}, "shortest_distances_of_other_pairs_Å": {"Li–Np": 4.0}, "lowest_mixture_of_other_formulas": [{"formula": "Ag2NpBr6", "space_group": "R-3", "share_of_atoms": 0.5, "formation_energy_eV_per_atom": -1.106, "structure_is_from": "Alexandria"}, {"formula": "Li2NpBr6", "space_group": "P-31c", "share_of_atoms": 0.5, "formation_energy_eV_per_atom": -1.693, "structure_is_by_analogy": true}], "energy_above_that_mixture_meV_per_atom": 7}, "notes_on_the_results": {"notes": ["Another state ties with parallel spins, which are shown by convention.", "The lowest orders that were compared lie within 1 meV per magnetic atom of each other, so in this method the crystal would order only below about 10 K, if at all, unless other pairs of spins couple more strongly.", "Through its 6 Br, Li shares edges with 3 Np, and corners with 6 Ag. Through its 6 Br, Ag shares corners with 6 Li and 6 Np. Through its 6 Br, Np shares edges with 3 Li, and corners with 6 Ag.", "The magnetic order is undecided, since the lowest states are too close to rank with confidence.", "The gap depends on the order: in r²SCAN+U and on the same k-points, another state, with opposed spins and no net moment, has a gap that is 0.07 eV wider.", "Occupations of the f shells' natural orbitals, out of 1 for each spin, with U = 1 eV on Np: Np, majority 1.00 × 3, 0.18, 0.16 × 2, 0.00 and minority 0.10, 0.09 × 2, 0.03 × 3, 0.00. These 5f orbitals are found without spin–orbit coupling, which would mix them, so the real states are combinations of them.", "The electrons with a U may settle in several states, and this is the lowest that a search found in this cell.", "The band gap runs from the top of the valence bands at M in the minority spin to the bottom of the conduction bands at Γ in the other. The least direct gap within one spin lies at a point near k = (0.28, 0.22, 0.5). Here k is in the reciprocal axes of the conventional cell."]}, "run_times": {"relaxation_and_ground_state": ["The learned potential PET-OMat, first guess at the structure, which DFT may not use (18 atoms): 8 s on 4 vCPUs (Intel Xeon).", "r²SCAN+U single point, 7 runs (18 atoms, spin-polarised): from 26 s (12 k-points, light settings) to 92 s (32 k-points) on 4 vCPUs (Intel Xeon), summing to 5.9 min.", "r²SCAN+U single point, 7 runs (spin-polarised): from 15 s (18 atoms, 75 k-points) to 2.4 min (36 atoms, 48 k-points) on 16 vCPUs, summing to 6.2 min.", "r²SCAN+U search for the lowest filling of the orbitals, 2 runs (18 atoms, 12 k-points, spin-polarised, light settings): 26 to 42 s each on 4 vCPUs (Intel Xeon).", "r²SCAN+U relaxation (18 atoms, 32 k-points, spin-polarised, 5 steps): 54 s on 16 vCPUs (AMD EPYC).", "r²SCAN+U single point with band energies, 3 runs (18 atoms, spin-polarised): from 20 s (18 k-points, bands at 14 k-points) to 58 s (96 k-points, bands at 32 k-points) on 16 vCPUs (Intel Xeon), summing to 2.3 min.", "r²SCAN+U+SOC single point with band energies (18 atoms, 18 k-points, bands at 14 k-points): 2.3 min on 16 vCPUs (Intel Xeon).", "Together these used 3.6 vCPU-hours."]}}